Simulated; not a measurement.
{"formula": "Zr4Pd2O", "space_group": "Fd-3m", "property": "pair of antisites", "of": {"defect": "Pd and Zr on each other's sites", "charge": 0}, "method": {"name": "r²SCAN supercell, relaxed in a fixed cell", "program": "dft", "known_error": "It wasn't checked against measurement; in our tests larger cells changed it by up to 0.52 eV, and may change it by more where the two atoms aren't neighbours or leave their sites."}, "notes": ["Two nearby atoms of unlike elements, from among Pd and Zr, were exchanged in a ferromagnetic supercell of 56 atoms that repeats every 8.8 Å, and all atoms were relaxed in the fixed cell.", "An element's sites are numbered in the order in which the structure lists them."], "caution": "The crystal's structure or ground state is in some doubt; see the notes after the results.", "values": {"energy_to_exchange_two_nearby_atoms_eV": 0.93}, "structure": {"origin_choice": 2, "cell": {"a": 12.502}, "sites": [["Zr", "16c", 0, 0, 0], ["Zr", "48f", 0.4435, 0.125, 0.125], ["Pd", "32e", 0.2156, 0.2156, 0.2156], ["O", "16d", 0.5, 0.5, 0.5]], "relaxed_in": "r²SCAN", "starting_structure": "a measured one from the Crystallography Open Database"}, "ground_state": {"method": "r²SCAN", "program": "dft", "energy_above_hull_meV_per_atom": 3, "magnetic_order": "ferromagnetic", "kind_of_order_is_decided_in_this_method": false}, "notes_on_the_results": {"notes": ["The cheapest pair is Pd–Zr1 (2.76 Å), whose exchange takes 0.93 eV.", "The mean distance to the atoms that were nearest to each site goes from 2.80 to 2.95 Å with Zr on Pd's site (1 Pd and 5 Zr, which end at 2.71 to 3.04 Å) and from 2.76 to 2.75 Å with Pd on Zr1's site (1 Zr and 5 Pd).", "It changes the crystal's net moment by −3.10 μB.", "The swap is set against the supercell relaxed without it, which lies 0.11 eV under the undistorted crystal. A learned potential (PET-OMat) gave DFT its first guesses, and found no other low minimum by pushing the atoms around this pair, leaving aside any in which it goes back. Also relaxed: Pd–Zr2 (2.83 Å), 0.65 eV higher. That comparison is only on the relaxation's coarser k-points.", "The remaining notes are on the crystal's structure and ground state.", "The magnetic order is undecided, since the lowest states are too close to rank with confidence. DFT often gives a metal weak moments that the real one lacks, so this one's may not be real."]}, "run_times": {"this_property": ["The learned potential PET-OMat, relaxations of a supercell with an antisite pair (56 atoms, 2 defect positions): 34 s on 16 vCPUs (Intel Xeon).", "r²SCAN relaxation in a fixed cell, 3 runs (56 atoms, 25 k-points, spin-polarised): from 6.2 min to 6.4 min (both of those: 7 steps) on 16 vCPUs (Intel Xeon), summing to 19 min.", "r²SCAN single point, 9 runs (spin-polarised): from 1.9 min (28 atoms, 400 k-points) to 5.4 min (56 atoms, 25 k-points) on 16 vCPUs, summing to 34 min.", "r²SCAN single point (28 atoms, 50 k-points, spin-polarised): 80 s on 4 vCPUs (Intel Xeon).", "r²SCAN single point, 2 runs (56 atoms, 200 k-points, spin-polarised): 7.6 to 15 min each on 32 vCPUs (Intel Xeon).", "Together these used 27 vCPU-hours.", "Its runs, timed or not, include those on the perfect crystal."]}}